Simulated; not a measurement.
{"formula": "Nd3ReO7", "space_group": "Cmcm", "property": "surface energy and band edges", "of": {"face": "(1 1 0)", "terminations": ["O, with O at 0.31 Å and Nd at 0.44 Å beneath it as cut", "2 O, with O at 1.42 Å beneath it as cut"]}, "method": {"name": "r²SCAN on a slab, with HSE06 for the band edges that are marked so", "program": "our DFT code", "known_error": "Magnets with a gap are untested, and on ten faces of other crystals ionisation energies were on average 0.8 eV too low in r²SCAN and 0.4 eV off in HSE06, and up to 1.7 and 1.1 too low."}, "notes": ["The slab was started in the crystal's magnetic order, and no other was tried at the face.", "The moments are sizes, for each element's outermost atoms, however deep those lie. Each is within a sphere whose radius is about 0.4 of its atom's shortest bond, so a change in that bond at the face changes the value by that alone.", "The cut breaks 21.8 Nd–O (2.29 to 2.72 Å) bonds per nm², for the two new faces together.", "The slab's two sides differ, so its energy and stress are their means, and any pair of numbers is in the order of the terminations.", "The slab's atoms weren't shaken in DFT, so any distortion that orders the orbitals at the face may have been missed. In our tests with a U on six faces whose ions have a choice of orbitals, shaking lowered two surface energies, by 12 and 23%.", "The band edges leave out the 4f levels of Nd, which may really lie in the gap and set the ionisation energy or the affinity.", "Spin–orbit coupling is left out, which can narrow the gap, and move a band edge by tenths of an eV if that has Re character.", "The slab is bare and stoichiometric. A learned potential (PET-OMat) chose its cut and starting positions, from which r²SCAN relaxed it, with its middle held. A reconstruction may have been missed.", "The remaining notes are on the crystal's structure and ground state.", "Nd is calculated as trivalent, with its 4f electrons held in the core, so their moment and levels are left out. Its PAW file is pslibrary's, regenerated with an added f projector that was set by agreement with VASP.", "r²SCAN can choose the wrong magnetic order, or give one to a crystal that really has none."], "caution": "Some of these results are doubtful; see the notes after them.", "values": {"mean_surface_energy_J_per_m2": 1.08, "ionisation_energy_eV": [2.63, 4.13], "electron_affinity_eV": [2.21, 3.71], "ionisation_energy_hse06_eV": [3.23, 4.93], "electron_affinity_hse06_eV": [1.61, 3.3], "mean_tensile_surface_stress_averaged_over_directions_N_per_m": 0.2, "outer_atoms_move_out_from_slab_middle_A": [{"O": 0.1}, {"O": -0.4}], "moment_within_spheres_of_topmost_atoms_μB": [{"Re": 1.22}, {"Re": 0.31}], "their_moment_within_spheres_in_the_crystal_μB": [{"Re": 0.84}, {"Re": 0.84}]}, "structure": {"cell": {"a": 10.906, "b": 7.416, "c": 7.639}, "sites": [["Nd", "4a", 0, 0, 0], ["Nd", "8g", 0.221, 0.3059, 0.25], ["Re", "4b", 0, 0.5, 0], ["O", "4c", 0, 0.4222, 0.25], ["O", "8g", 0.1309, 0.0249, 0.25], ["O", "16h", 0.1253, 0.3154, 0.5383]], "relaxed_in": "r²SCAN", "starting_structure": "a measured one from the Crystallography Open Database", "slab": {"atoms": 66, "thickness_A": 18.4, "surface_cell": {"a": 6.59, "b": 7.64, "gamma": 90.0}}}, "ground_state": {"method": "r²SCAN", "program": "our DFT code", "energy_above_hull_meV_per_atom": 40, "magnetic_order_without_4f_moments": "antiferromagnetic"}, "notes_on_the_results": {"notes": ["Another cut of this face, which the learned potential puts about as low or lower, wasn't calculated to the end or failed a check.", "The remaining notes are on the crystal's structure and ground state.", "Without a U, the gap in r²SCAN of a compound with moments on an open d shell can be several times too narrow.", "The ground state leaves out spin–orbit coupling, which is strong on Re, and can change or remove the moments, and with them the order and any gap."]}, "run_times": {"this_property": ["The learned potential PET-OMat, first guess at the structure, which DFT may not use (22 atoms): 10 s on 4 vCPUs (AMD EPYC).", "The learned potential PET-OMat, screening and relaxations of candidate slabs, 3 runs (at most 96 atoms): from 4.7 min (1 face) to 12 min (13 faces) on 16 vCPUs, summing to 25 min.", "Our DFT code, r²SCAN single point, 26 runs (spin-polarised): from 14 s (22 atoms, 120 k-points) to 15 min (66 atoms, 72 k-points, cell with vacuum) on 16 vCPUs, summing to 1.7 h.", "Our DFT code, r²SCAN single point, 2 runs (132 atoms, 40 k-points, spin-polarised, cell with vacuum): 14 to 16 min each on 32 vCPUs.", "Our DFT code, r²SCAN relaxation in a fixed cell, 13 runs (spin-polarised, cell with vacuum): from 65 s (44 atoms, 12 k-points, 9 steps) to 20 min (88 atoms, 15 k-points, 9 steps) on 16 vCPUs, summing to 95 min.", "Our DFT code, r²SCAN single point with band energies (132 atoms, 40 k-points, bands at 17 k-points, spin-polarised, cell with vacuum): 19 min on 32 vCPUs (Intel Xeon).", "Our DFT code, r²SCAN single point with band energies (22 atoms, 36 k-points, bands at 1 k-point, spin-polarised): 41 s on 4 vCPUs (Intel Xeon).", "Our DFT code, r²SCAN single point with band energies, 5 runs (spin-polarised): from 31 s (22 atoms, 64 k-points, bands at 1 k-point) to 9.0 min (66 atoms, 81 k-points, bands at 13 k-points, cell with vacuum) on 16 vCPUs, summing to 28 min.", "Our DFT code, HSE06 single point with band energies (22 atoms, 36 k-points, bands at 3 k-points, spin-polarised): 7.5 min on 16 vCPUs (AMD EPYC).", "Our DFT code, HSE06 single point, unfinished, 3 runs (88 atoms, 6 k-points, spin-polarised, cell with vacuum): 5.0 to 5.1 h each on 32 vCPUs, summing to 15 h.", "Our DFT code, HSE06 single point, unfinished (44 atoms, 16 k-points, spin-polarised, cell with vacuum): 5.0 h on 16 vCPUs (Intel Xeon).", "Our DFT code, HSE06 single point (44 atoms, 9 k-points, spin-polarised, cell with vacuum): 74 min on 16 vCPUs (Intel Xeon).", "Together these used 677 vCPU-hours.", "These runs were for 6 cuts of its faces together."]}}